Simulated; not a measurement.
{"formula": "MgRh2B", "space_group": "Pmma", "property": "optical response and colour of a metal", "method": {"name": "r²SCAN", "program": "dft", "known_error": "In our tests on 21 metals, its reflectance near 633 nm missed the measured one by 4 percentage points in the median, but by 19 to 28 in copper, TiN and AuAl₂, and in an earlier test by 38 in VN."}, "notes": ["The spectrum is that of independent particles, without local fields or spin–orbit coupling. The free electrons' damping isn't calculated, but taken as 0.1 eV. The transitions between bands are smeared by 0.1 eV, and their lifetimes, which would smooth peaks and dips, are left out.", "A reflectance is a flat surface's at normal incidence, and the colour is that of its mirror reflection in daylight. They and ε are means over polarisations. The film is free-standing and has that mean ε, and the sunlight is AM1.5G. The sphere is far smaller than the wavelength, and a value for a range is a mean over photon energy.", "The lowest plasmon is taken as the first energy at which ε₁ rises through zero with an ε₂ under 2, or under 5 if that zero is sharp. The strongest peak of energy loss can lie far higher. Over 8 eV ε₁ often grazes zero, so the plasmon can be many eV wide, and another zero could have counted. Its energy hasn't been tested against measurement."], "values": {"unscreened_plasma_energy_of_free_electrons_eV": 5.21, "least_unscreened_plasma_energy_over_polarisations_eV": 4.49, "polarisation_of_plasmon_and_onset": "along b", "lowest_plasmon_eV": 16.65, "interband_onset_eV": null, "reflectance_percent": {"450 nm": 43, "550 nm": 50, "633 nm": 53, "650 nm": 53}, "permittivity_at_633_nm": {"ε1": -2.0, "ε2": 16}, "interband_ε2": {"0.5 eV": 36, "0.75 eV": 29, "1 eV": 24, "1.25 eV": 18, "1.5 eV": 17, "2 eV": 16, "3 eV": 11, "5 eV": 6.9}, "plasmonic_quality_−ε1/ε2_at_633_nm": 0.12, "colour_CIELAB": {"L*": 76, "a*": 1, "b*": 7, "C*": 7}, "sunlight_absorbed_by_an_opaque_piece_percent": 42, "daylight_through_a_10_nm_film_percent": 32, "width_of_hyperbolic_range_eV": 0.0, "absorption_of_a_small_sphere_in_water_um2_per_um3": {"400 to 700 nm": 19, "700 to 1350 nm": 6.9}, "mean_interband_ε2_from_800_to_2500_nm": 24}, "structure": {"cell": {"a": 5.221, "b": 2.9, "c": 6.838}, "sites": [["Mg", "2e", 0.25, 0, 0.2985], ["Rh", "2b", 0, 0.5, 0], ["Rh", "2f", 0.25, 0.5, 0.6393], ["B", "2e", 0.25, 0, 0.854]], "relaxed_in": "r²SCAN", "starting_structure": "a calculated one from the Open Quantum Materials Database"}, "ground_state": {"method": "r²SCAN", "program": "dft", "energy_above_hull_meV_per_atom": 37, "magnetic_order": "none"}, "notes_on_the_results": {"notes": ["The free electrons' plasma energy is 5.21 eV (4.9 along a, 6.1 along b and 4.5 along c). The plasmon is given for light polarised along b, where the crystal conducts best. That polarisation's ε₁ first rises through zero at 2.24 eV, but with an ε₂ of 13 that is too damped to count as a plasmon. The lowest zero that is sharp, or has little loss, is the plasmon at 16.65 eV.", "For light polarised along b, the ε₂ of the transitions between bands is already over 1 at 0.3 eV, the lowest energy that is looked at, so no onset is given. A clear window, in which it stays under 1 just above the plasmon, is looked for only where the plasmon lies under 5 eV.", "At 633 nm, depending on the polarisation, it reflects 56% along a, 49% along b and 55% along c, a contrast of 8 points by the unrounded values.", "The absorption of a small sphere of it in water has no strong, clear peak between 0.5 and 5 eV, but rises to 58 μm² per μm³ by 5 eV. The sphere's plasmon needs ε₁ near −3.5 and a small ε₂.", "From 2.24 eV to 4.67 eV, ε₁ is negative for one polarisation and positive for another, and that is the widest of several such stretches. But to count as hyperbolic it has to be larger in size than ε₂ in both, and no such range is 0.05 eV wide. Within that stretch it comes nearest at 3.19 eV, where ε is 2.4 + 10i along a, −2.9 + 12i along b and 2.1 + 12i along c."]}, "run_times": {"this_property": ["r²SCAN single point with independent-particle optics (8 atoms, 600 k-points, 300-point k-mesh for the optics, 102 bands, k·p interpolation between the k-points): 45 s on 4 vCPUs (AMD EPYC)."]}}